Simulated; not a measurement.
{"formula": "Li4MgN3H3", "space_group": "Imm2", "property": "band gap", "method": {"name": "HSE06, without phonons or spin–orbit coupling, but for the values that name the coupling", "program": "dft", "known_error": "In our tests on crystals other than halides to which it gave 4 to 6 eV, HSE06 missed 14 measured band gaps by 0.4 eV on average, nearly always too narrow, and 28 edges of absorption by as much, either way."}, "structure": {"cell": {"a": 3.647, "b": 10.578, "c": 4.727}, "sites": [["Li", "4d", 0, 0.3203, -0.0026], ["Li", "4d", 0, 0.3268, 0.5], ["Mg", "2a", 0, 0, 0.0256], ["N", "2b", 0, 0.5, 0.7309], ["N", "4d", 0, 0.1668, 0.7633], ["H", "2b", 0, 0.5, 0.9469], ["H", "4d", 0, 0.1061, 0.5934]], "relaxed_in": "r²SCAN", "starting_structure": "a calculated one from the Materials Project"}, "values": {"band_gap_eV": 4.07, "gap_type": "direct", "valence_top_at": "Γ", "conduction_bottom_at": "Γ", "least_direct_gap_eV": 4.07, "band_gap_with_spin_orbit_eV": 4.07}, "ground_state": {"method": "r²SCAN", "program": "dft", "energy_above_hull_meV_per_atom": 0, "band_gap_eV": 3.35, "magnetic_order": "none"}, "notes_on_the_results": {"notes": ["Spin–orbit coupling doesn't change the gap in r²SCAN on this structure, and so is taken not to change HSE06's."]}, "run_times": {"this_property": ["HSE06 single point with band energies (11 atoms, 64 k-points, bands at 1 k-point): 5 s on 16 vCPUs (AMD EPYC).", "r²SCAN+SOC single point with band energies (11 atoms, 120 k-points, with a search for the band edges over many further k-points): 5 s on 16 vCPUs (AMD EPYC).", "Together these used 2.7 vCPU-minutes.", "Of these, the runs added for a study of the band edges with spin–orbit coupling (methods run: r²SCAN+SOC) used 80 vCPU-seconds.", "A calculation may also rest on runs that weren't added for it."]}}